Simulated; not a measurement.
{"material": "amorphous In₅₄Sn₃₁Zr₁₅ oxide", "nominal_atomic_percent": {"In": 19.78, "O": 63.37, "Sn": 11.36, "Zr": 5.49}, "how_its_cells_were_made": "The learned potential PET-MAD-S 1.6 cooled 6 melts of about 101 atoms (starting temperature 3600 to 4100 K) at 79 to 250 K/ps, with its pressure corrected to DFT's, to 45% of their starting temperature, and then to 300 K in a few ps. VASP, in r²SCAN+rVV10 without spin, then relaxed each glass's atoms and volume at 0 K. Springs kept the hot anions from pairing. So fast a quench leaves more disorder than a real glass has, and the composition may really crystallise or unmix.", "cell": "Number 6 of 6. One cell's values scatter about the glass's.", "atoms_in_the_cell": {"In": 20, "O": 64, "Sn": 12, "Zr": 5}, "structure": {"method": "A learned potential's quench, last relaxed in r²SCAN+rVV10 by our DFT code.", "cubic_cell_side_angstrom": 11.005, "positions_angstrom": {"In": [[6.28, 10.94, 8.61], [3.14, 9.74, 3.66], [5.73, 1.49, 3.92], [6.09, 3.3, 7.24], [7.6, 7.27, 1.7], [3.21, 3.53, 4.77], [10.33, 2.13, 0.98], [3.69, 5.54, 7.69], [0.77, 0.09, 9.15], [6.56, 4.96, 10.33], [7.94, 10.48, 2.73], [9.72, 5.82, 10.37], [3.75, 2.33, 9.45], [2.27, 1.34, 1.52], [0.47, 0.36, 4.57], [3.75, 0.63, 6.55], [1.08, 2.93, 7.57], [2.25, 6.79, 4.89], [9.51, 6.91, 4.36], [7.18, 6.77, 7.56]], "O": [[4.79, 2.42, 5.64], [8.16, 5.39, 8.95], [3.04, 2.89, 0.34], [2.49, 7.31, 2.78], [4.09, 5.28, 5.42], [10.02, 3.57, 10.45], [0.86, 8.73, 0.43], [5.22, 4.49, 8.8], [0.7, 5.99, 10.96], [10.07, 3.95, 2.4], [6.68, 3.51, 3.75], [3.45, 10.8, 1.88], [10.56, 4.36, 7.87], [3.12, 5.53, 0.89], [10.44, 1.66, 8.1], [8.16, 5.28, 0.77], [9.57, 10.52, 1.33], [10.07, 10.45, 5.96], [1.7, 4.66, 3.39], [5.16, 1.58, 8.02], [2.32, 1.14, 8.17], [5.07, 7.32, 7.61], [3.72, 8.48, 0.13], [10.06, 1.92, 4.81], [1.42, 2.88, 5.49], [5.59, 9.45, 9.86], [8.03, 10.96, 7.54], [7.64, 0.62, 4.47], [3.85, 2.55, 3.01], [2.94, 6.86, 9.15], [10.75, 7.1, 8.65], [10.22, 5.01, 5.12], [6.72, 5.09, 6.33], [7.31, 2.89, 9.67], [6.21, 0.6, 2.02], [0.68, 1.88, 2.76], [8.82, 8.57, 3.18], [5.03, 10.65, 4.83], [8.09, 2.72, 6.98], [2.07, 9.35, 8.94], [4.87, 8.77, 2.53], [3.38, 8.44, 5.3], [6.01, 7.35, 4.62], [4.6, 9.94, 7.49], [0.31, 7.51, 5.4], [2.83, 3.72, 8.22], [9.07, 7.08, 6.53], [7.24, 8.8, 6.54], [5.97, 3.56, 0.91], [7.08, 9.26, 1.11], [10.13, 9.84, 9.1], [8.3, 2.19, 1.53], [7.83, 5.86, 3.37], [8.0, 8.36, 8.94], [10.74, 6.87, 2.58], [2.45, 0.31, 5.0], [5.9, 6.63, 0.53], [7.66, 0.26, 10.3], [0.82, 1.05, 0.0], [1.82, 5.68, 6.62], [9.27, 7.76, 0.41], [4.97, 0.96, 10.66], [4.85, 5.46, 2.81], [0.94, 9.85, 3.24]], "Sn": [[8.05, 4.05, 2.36], [6.75, 1.75, 0.28], [0.07, 3.53, 4.09], [6.0, 5.41, 4.5], [1.26, 7.69, 9.82], [1.31, 5.92, 1.85], [8.79, 1.07, 6.08], [4.16, 3.96, 1.62], [4.03, 8.58, 8.99], [9.12, 3.17, 8.71], [10.87, 6.07, 6.85], [4.23, 7.13, 1.59]], "Zr": [[5.08, 10.02, 0.82], [9.12, 9.12, 7.32], [10.72, 8.9, 1.98], [5.38, 8.82, 5.74], [8.62, 9.48, 10.48]]}}, "density": {"method": "The volume that VASP's r²SCAN+rVV10 gave after the learned potential's quench.", "known_error": "It was 4% from the measured density (root mean square) in 45 oxide glasses and dense films.", "g_per_cm3": 6.48}, "thermal_conductivity": {"method": "Calculated by the harmonic theory of Allen and Feldman, in r²SCAN+rVV10 without spin, by our plane-wave PAW DFT code. That relaxed the cell's atoms again at its volume, to 0.003 eV/Å, and found its force constants by perturbation theory, at 500 eV and Γ. They were interpolated to 4×4×4 wavevectors, with the long-ranged forces of the Born charges. A mode's diffusivity sums its couplings to the others by the heat flux, and we gave that sum's delta function a Gaussian's standard deviation of 1 meV, which is four spacings of the lower half of the modes. The modes have Bose–Einstein statistics, and the structure is frozen at every temperature. Anharmonicity, the long free paths of sound waves, any electrons' heat and a film's interfaces are left out.", "known_error": "It usually reads low, and it failed its check on films. For about 55 bulk oxide glasses at room temperature, it gave a median 0.8 of the measured value, and 0.65 to 1.1 for eight in ten. About a quarter of those were measured as diffusivities, which we multiplied by our own heat capacities. For 19 oxide and nitride films the median was 0.8 too, but that range was 0.5 to 1.6, and it predicted the changes between one laboratory's films no better than assuming none. In–Zn and In–Ga–Zn oxides read 0.45 to 0.75, and no oxide of Hf or Zr could be checked. Other temperatures are nearly unchecked, and the cold values can be much lower still, as Si₃N₄'s was at 100 K.", "at_300_k_w_per_m_k": 0.841, "along_x_y_and_z_at_300_k_w_per_m_k": [0.816, 0.872, 0.836], "by_temperature_w_per_m_k": {"100 K": 0.459, "150 K": 0.61, "200 K": 0.716, "250 K": 0.79, "300 K": 0.841, "400 K": 0.904, "500 K": 0.939, "600 K": 0.959}}, "dielectric_response": {"method": "Perturbation theory in r²SCAN+rVV10 by our DFT code, on a shifted 2×2×2 mesh, with the ions' part from the harmonic modes at Γ. One soft mode can dominate that part in a cell.", "known_error": "These weren't themselves checked against measurements. In 356 oxide cells both constants were a median 2% above those of a method in VASP, whose static constant erred by about 25% against measured oxides. That one was 1.6 to 1.8 times too high for five of nine films with much La or Zr, and only 0.4 to 0.6 of the four highest measured constants, those of Nb₂O₅, SrTa₂O₆, LaLuO₃ and a bismuth borate.", "electronic_dielectric_constant": 4.33, "static_dielectric_constant": 17.2, "mean_born_charges_e": {"In": 3.34, "O": -2.19, "Sn": 4.03, "Zr": 5.02}}, "notes_on_the_results": {"remarks": ["2 of the 6 melts showed Bragg peaks at first, and ended amorphous only when cooled again, faster."]}, "run_times": ["r²SCAN+rVV10 relaxation, perturbation theory with a field and Allen–Feldman sums in our DFT code (101 atoms): 625 s on 16 vCPUs (AMD EPYC)."]}